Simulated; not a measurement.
{"formula": "KCdAsO4", "space_group": "R-3", "property": "elastic stiffness", "method": {"name": "r²SCAN, from the stresses under strains of about 1% with the atoms relaxed, at 0 K", "program": "dft", "known_error": "In our tests of r²SCAN on semiconductors and insulators without moments, the bulk modulus was typically 6% from the measured one (167 crystals), and the shear modulus 4%, mostly too high (57)."}, "notes": ["The constants are the independent ones, in Voigt's notation, with x along a and y in the plane of a and b.", "The first three moduli are a polycrystal's, as Hill's means of Reuss's and Voigt's bounds, and they give the sound speeds and the Debye temperature. The hydrostatic bulk modulus is a single crystal's, in the limit of zero pressure. The minimum conductivity is Cahill's estimate of what vibrations alone would carry in the same solid fully disordered, at high temperature, and isn't the crystal's.", "An elastically stable crystal can still have unstable vibrations.", "The remaining notes are on the crystal's structure and ground state.", "The gap in r²SCAN is typically 20 to 30% too narrow, by our tests."], "values": {"bulk_modulus_GPa": 59.4, "shear_modulus_GPa": 22.1, "young_modulus_GPa": 58.9, "poisson_ratio": 0.33, "elastically_stable": true, "elastic_constants_GPa": {"C11": 96.3, "C12": 45.5, "C13": 36.1, "C33": 107, "C44": 15.4, "C14": 2.7, "C15": 0.2}, "density_g_per_cm3": 4.04, "hydrostatic_bulk_modulus_GPa": 59.4, "bulk_modulus_bounds_GPa": [59.4, 59.4], "shear_modulus_bounds_GPa": [20.8, 23.4], "universal_anisotropy_index": 0.62, "bulk_over_shear_modulus": 2.69, "young_moduli_along_x_y_z_GPa": [70.0, 70.0, 88.5], "linear_compressibilities_along_x_y_z_per_TPa": [5.64, 5.64, 5.54], "longitudinal_sound_speed_km_per_s": 4.69, "transverse_sound_speed_km_per_s": 2.34, "mean_sound_speed_km_per_s": 2.62, "debye_temperature_K": 303, "minimum_lattice_thermal_conductivity_W_per_m_K": 0.79}, "structure": {"cell": {"a": 5.332, "c": 29.068}, "sites": [["K", "6c", 0, 0, 0.2118], ["Cd", "6c", 0, 0, 0.3395], ["As", "6c", 0, 0, 0.065], ["O", "6c", 0, 0, 0.1223], ["O", "18f", 0.0201, 0.375, 0.6208]], "relaxed_in": "r²SCAN", "starting_structure": "a calculated one from the Open Quantum Materials Database"}, "ground_state": {"method": "r²SCAN", "program": "dft", "energy_above_hull_meV_per_atom": 0, "magnetic_order": "none"}, "run_times": {"this_property": ["r²SCAN relaxation in a fixed cell for the elastic constants, 5 runs (14 atoms, 98 k-points): from 7 s (1 step) to 24 s (5 steps) on 16 vCPUs (Intel Xeon), summing to 91 s."]}}